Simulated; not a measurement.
{"formula": "Tl2AgVCl6", "space_group": "C2/m", "property": "electric field gradients and quadrupole couplings", "method": {"name": "r²SCAN+U+rVV10 (U = 1 eV on V)", "program": "dft", "known_error": "In our tests on 74 crystals, none a known magnet or with a U, 83 quadrupole couplings lay typically 10% from the measured ones, but small ones can be far off, and in four salts with nearly degenerate d orbitals Fe's Mössbauer splittings were mostly 1.6 to 3 times too large."}, "notes": ["The gradients are for atoms at rest. Vzz is the tensor's principal value of largest size. A coupling is the size of eQVzz/h, for the isotope's tabulated quadrupole moment Q (Stone, IAEA, INDC(NDS)-0833, 2021). A site's number counts its element's sites in the structure's order.", "Spin–orbit coupling is left out, which can move the gradients at and beside Tl. In our tests it moved some heavy elements' by next to nothing, and Bi's in Bi₂Se₃ by over half.", "We haven't compared a gradient at Tl with measurement, so the known error doesn't cover it.", "The gradients are those of the magnetic state, whose order, uneven filling of the orbitals or slight distortion can give a site a gradient or an asymmetry that the structure's symmetry forbids. Where it makes a site's atoms differ, the largest is given. An NQR line leaves out the hyperfine field of that order, which would split it.", "The remaining notes are on the crystal's structure and ground state.", "In our tests on five chlorides and bromides, the gap in r²SCAN with a U was up to 1.5 eV too narrow.", "r²SCAN+U+rVV10 can choose the wrong magnetic order, or give one to a crystal that really has none.", "With a U, an order of the d orbitals can distort a crystal far more than it really does."], "caution": "The crystal's structure or ground state is in some doubt; see the notes after the results.", "values": {"sites": {"Tl": {"Vzz_1e21_V_per_m2": 0.7, "asymmetry": 0.45}, "Ag": {"Vzz_1e21_V_per_m2": -2.32, "asymmetry": 0.09}, "V": {"Vzz_1e21_V_per_m2": 6.98, "asymmetry": 0.6, "isotope": "51V", "quadrupole_coupling_size_MHz": 8.78, "highest_NQR_line_MHz": 1.81}, "Cl1": {"Vzz_1e21_V_per_m2": -6.3, "asymmetry": 0.61, "Vzz_axis": "along b", "isotope": "35Cl", "quadrupole_coupling_size_MHz": 12.4, "highest_NQR_line_MHz": 6.6}, "Cl2": {"Vzz_1e21_V_per_m2": 5.44, "asymmetry": 0.62, "Vzz_axis": "towards a neighbouring V", "isotope": "35Cl", "quadrupole_coupling_size_MHz": 10.7, "highest_NQR_line_MHz": 5.71}}}, "structure": {"cell": {"a": 11.955, "b": 6.867, "c": 6.44, "beta": 91.46}, "sites": [["Tl", "4i", 0.3348, 0, 0.6846], ["Ag", "2a", 0, 0, 0], ["V", "2c", 0, 0, 0.5], ["Cl", "4i", 0.1638, 0, 0.2903], ["Cl", "8j", 0.0833, 0.2476, 0.7149]], "relaxed_in": "r²SCAN+U+rVV10 (U = 1 eV on V)", "starting_structure": "a calculated one, made by putting other elements into a structure from the Materials Project or the Crystallography Open Database and relaxing it with the learned potential PET-OMat"}, "ground_state": {"method": "r²SCAN+U+rVV10", "program": "dft", "energy_above_hull_meV_per_atom": 20, "magnetic_order": "antiferromagnetic"}, "notes_on_the_results": {"notes": ["By Löwdin's projections, Cl1's p orbital along the axis of Vzz holds 1.88 electrons, and the two across it 1.80 each on average; Cl2's p orbital along the axis of Vzz holds 1.76 electrons, and the two across it 1.85 each on average. These counts move charge from anions to cations, so they compare only between sites with like neighbours, and to about 0.03 electron. In our tests an imbalance of under 0.2 electron followed the gradient poorly.", "The remaining notes are on the crystal's structure and ground state.", "The crystal's relaxation began in space group P-3m1 with 10 atoms in the primitive cell, and didn't keep that symmetry.", "The electrons with a U may settle in several states, and this is the lowest that a search found in this cell."]}, "run_times": {"this_property": ["r²SCAN+U+rVV10 single point with electric field gradients (20 atoms, 96 k-points, spin-polarised): 86 s on 16 vCPUs (Intel Xeon).", "r²SCAN+U+rVV10 single point (20 atoms, 96 k-points, spin-polarised): 77 s on 16 vCPUs (Intel Xeon).", "Together these used 43 vCPU-minutes."]}}